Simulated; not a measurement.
{"step": "SiH3CH3* → SiH2CH3* + H*", "covered_by": "CO*, 4 in the cell, or 3.0 a nm²", "face": "Mo₃Si(110)", "about": "Part of a network of reactions for the thermal atomic layer deposition of Mo3Si on itself. The slab was cut from the crystal at rev-vdW-DF2's lattice (a = 4.891 Å), and is 6.7 Å thick, with its lowest 44% of atoms held and Si outermost. In rev-vdW-DF2 it had the lowest surface energy of 15 endings of 5 low-index faces that aren't polar, each in its smallest cell, at chemical potentials midway between those of the film's equilibria with its two neighbouring solids. In rev-vdW-DF2's tests of this slab with Cl, CO and an adatom, a finer k-mesh than the energies' moved an energy of adsorption by up to 0.008 eV (0.5%), a wider cell (where the site was the same) by 0.005 eV (0.3%), and more held layers by 0.05 eV (3.1%), where the percentages are of those energies' mean size.", "method": "Plane-wave PAW DFT in our DFT code. rev-vdW-DF2 made the structures and vibrations, from starts that learned potentials proposed, and r²SCAN+rVV10, optB88-vdW and RPBE are single points on those structures. optB88-vdW is close kin to rev-vdW-DF2, so their agreement shows little. RPBE has no dispersion, so it binds large fragments too weakly, to the slab and to each other. A star marks what is adsorbed. Energies are electronic, with no zero-point energy unless they say so. PET-MAD ran with D3 dispersion. The slab is Mo48Si24, with its lowest 32 atoms held, in a cell of 1.35 nm² by 25 Å, with a dipole correction. Its k-mesh is 2×2 shifted for structures and 3×3 shifted for energies, which are extrapolated from a Gaussian smearing of 0.2 eV. Each energy had a search for lower electronic states. rev-vdW-DF2's also tested for a magnet, and the other methods have spin only where it found one. In a bond or a structure the slab's atoms are marked (s) and the layer's (l), and z is from the slab's highest atom under the layer alone. Atoms count as bonded within 1.22 times the sum of their covalent radii plus 0.1 Å, and hollows of different stacking aren't told apart. Wavenumbers are with the slab held still, so by the reduced mass the stretch of a bond to one of its atoms is too low, by up to about half where that atom is much the lighter. The layer is held still too, so the stretch of a heavy atom's bond to one of its light atoms can be several times too low. The layer's copies are spectators, and whatever the equation names is added to them. Every structure has that same count, which stay whole on the slab but are arranged anew, and its energy is taken against the layer alone, as its own search arranged it, which needn't be the lowest way. What is added can squeeze the spectators into the rest of a small cell, which can cost more than on a wide face at this coverage. Only a metal atom that is added, bare or in a complex, may bond to spectators, and not if one of its ligands is their like. Any other bond to one counts as another species, and so as another step. Whether such a layer would form, or last at a process's temperature, isn't tested here. Each reactant and product is at its lowest found, in a cell of its own with the whole layer. But SiH3CH3* was sought by landing the free molecule, so a lower form may lie behind a barrier. A path may pass through such a form, and the values still count from the given one.", "the_layer_alone_in_rev-vdW-DF2": {"copies_by_their_bonds": {"C to 1 Mo": 4}}, "search": "The learned potential PET-MAD began 18 scans and 40 guesses with the bonds half made, tried tops in 64 further arrangements of the spectators, and refined the lowest. DFT tried 3 of its lowest paths, and a lower one may exist. Moves between sites, of the spectators too, are taken to be faster than the step.", "known_errors": ["Against 15 barriers of small molecules on Ru, Rh, Ir and NiAl, derived from measurements (three are those of functionals that match molecular beams, one of them RPBE), the mean absolute error was 0.41 eV (46% of the mean size) in rev-vdW-DF2, 0.50 (55%) in r²SCAN+rVV10, 0.35 (39%) in optB88-vdW and 0.16 (18%) in RPBE. On average rev-vdW-DF2 put the 7 from the gas 0.56 eV (77%) too low, the 5 splittings on the surface 0.29 eV (31%) too low and the 3 recombinations 0.28 eV (22%) too high. In rev-vdW-DF2, 29 differences between them of over 0.2 eV (0.87 on average) were 58% off, and 86% had the right sign. So rev-vdW-DF2 missed our pass mark (0.2 eV and 25%, with differences under 50% off and 85% right in sign). RPBE met it. Trends between faces are barely tested. No measured case had a halogen, a precursor or a large ligand, or was on Mo or a silicide.", "That check is of clean faces. Among spectators only two values were checked, water's binding among O on Ru and CO's barrier to burning among O on Rh (with 0.44 of a layer, against the measured 0.5), and the mean absolute error was 0.18 eV (20% of the mean size) in rev-vdW-DF2, 0.33 (37%) in r²SCAN+rVV10, 0.18 (21%) in optB88-vdW and 0.27 (30%) in RPBE. These are too few for a pass.", "A lower arrangement may exist. A fragment that is no step's reactant has seldom had such a start.", "Of 161 random states and tops on covered faces, a search twice as long from another seed found one lower by over 0.1 eV for 29 (18%), by 1.12 eV at most, and only a higher one for 25. It found one for 1 of the 2 that had none.", "In 14 random cases with no spin in the narrower cells, VASP's r²SCAN+rVV10 gave the saddles' heights over their two ends within 0.008 eV of this program's on average (1.0% of their mean size), and 0.04 eV at worst."], "outcome": "The top is a saddle that was converged on DFT's forces, with a negative curvature along its mode. DFT relaxations from its two sides gave the structures before and after it. Those could stop at 0.05 eV/Å, so either may be a shelf and no true minimum.", "top_above_the_reactants_eV": {"covered": {"rev-vdW-DF2": 0.17, "r²SCAN+rVV10": 0.12, "optB88-vdW": 0.24, "RPBE": 0.24, "range": "0.12 eV, 62% of their mean size (0.12 eV without RPBE)"}, "clean": {"rev-vdW-DF2": 0.31, "r²SCAN+rVV10": 0.26, "optB88-vdW": 0.38, "RPBE": 0.31}}, "top_above_the_free_molecule_eV": {"covered": {"rev-vdW-DF2": -1.23, "r²SCAN+rVV10": -1.39, "optB88-vdW": -1.04, "RPBE": -0.46, "range": "0.93 eV, 90% of their mean size (0.35 eV without RPBE)", "signs": "agree"}, "clean": {"rev-vdW-DF2": -1.12, "r²SCAN+rVV10": -1.28, "optB88-vdW": -0.92, "RPBE": -0.44}}, "top_above_the_products_eV": {"covered": {"rev-vdW-DF2": 0.26, "r²SCAN+rVV10": 0.27, "optB88-vdW": 0.2, "RPBE": 0.27, "range": "0.07 eV, 28% of their mean size (0.07 eV without RPBE)"}, "clean": {"rev-vdW-DF2": 0.29, "r²SCAN+rVV10": 0.31, "optB88-vdW": 0.24, "RPBE": 0.22}}, "reaction_energy_eV": {"covered": {"rev-vdW-DF2": -0.09, "r²SCAN+rVV10": -0.15, "optB88-vdW": 0.03, "RPBE": -0.02, "range": "0.18 eV, of values near zero (0.18 eV without RPBE)", "signs": "too near zero to tell"}, "clean": {"rev-vdW-DF2": 0.02, "r²SCAN+rVV10": -0.05, "optB88-vdW": 0.14, "RPBE": 0.09}}, "rise_of_the_top_from_the_clean_face_eV": {"rev-vdW-DF2": -0.11, "r²SCAN+rVV10": -0.11, "optB88-vdW": -0.12, "RPBE": -0.02, "range": "0.10 eV, of values near zero (0.01 eV without RPBE)", "signs": "too near zero to tell"}, "entrance": "PET-MAD pressed the molecule through the layer onto the slab and lifted it off in several ways, and DFT relaxed only the highest point of the lowest one or two, with the height of its centre held and springs that keep its bonds from stretching far, which can raise it. A point whose layer then moved by over 0.8 Å is passed over, so the easiest way in may be lower. It lay 3.6 Å from the slab, and at -0.14 eV against the free molecule in rev-vdW-DF2. So no clear barrier over the gas was seen, but the potential may hide one further in.", "rates": {"about": "By transition-state theory, at kT/h over the highest in free energy of the top and the two sides, with no tunnelling, diffusion or count of equivalent paths. Where two fragments meet, a constant is per site, and is to be multiplied by both coverages. The adsorbate's atoms vibrate harmonically on a rigid slab, with imaginary modes and those under 50 cm⁻¹ raised to that, which understates the entropy of what is loosely bound. They leave out the layer's own vibrations and the entropy of its arrangements.", "°C": [200, 300, 400], "forward": {"rev-vdW-DF2_zero_point_change_to_the_top_eV": -0.04, "rev-vdW-DF2_prefactor_over_the_top_at_300_°C_per_s": "2.8e+12", "log10_rate_constant_per_s": {"rev-vdW-DF2": [11.0, 11.3, 11.5], "r²SCAN+rVV10": [11.6, 11.7, 11.8], "optB88-vdW": [10.3, 10.7, 11.0], "RPBE": [10.3, 10.6, 10.9], "range": [1.3, 1.1, 0.9], "range_without_RPBE": [1.3, 1.0, 0.8]}}, "backward": {"rev-vdW-DF2_zero_point_change_to_the_top_eV": 0.0, "rev-vdW-DF2_prefactor_over_the_top_at_300_°C_per_s": "2.9e+12", "log10_rate_constant_per_s": {"rev-vdW-DF2": [9.7, 10.2, 10.5], "r²SCAN+rVV10": [9.6, 10.1, 10.4], "optB88-vdW": [10.3, 10.7, 11.0], "RPBE": [9.6, 10.1, 10.5], "range": [0.7, 0.6, 0.6], "range_without_RPBE": [0.7, 0.6, 0.6]}}, "from_the_gas": {"about": "Of an ideal gas that is trapped at every collision, and then either leaves or takes this step, on 15 sites a nm². It assumes a free way to where the path begins, which may be a ready hole in the layer, so the real chance may be orders of magnitude lower.", "collisions_per_site_and_s_at_10_Pa": [12000.0, 11000.0, 10000.0], "log10_chance_per_collision_if_the_way_in_is_free": {"rev-vdW-DF2": [0.0, 0.0, 0.0], "r²SCAN+rVV10": [0.0, 0.0, 0.0], "optB88-vdW": [0.0, 0.0, 0.0], "RPBE": [-0.1, -0.5, -0.9], "range": [0.1, 0.5, 0.9], "range_without_RPBE": [0.0, 0.0, 0.0]}}}, "in_rev-vdW-DF2": {"apart": {"SiH3CH3*": "Si to 2 Mo and 2 Si; H to 1 Mo (×2)", "SiH2CH3*": "Si to 2 Mo and 2 Si; H to 1 Mo (×2)", "H*": "H to 3 Mo"}, "along_the_path": {"before": {"eV_against_the_top_on_the_structures_mesh": -0.2, "parting_Si5–H8_Å": 1.5, "bonded": "Si to 2 Mo and 2 Si; H to 1 Mo (×2)"}, "top": {"eV_against_the_top_on_the_structures_mesh": 0.0, "parting_Si5–H8_Å": 1.73, "bonded": "Si to 2 Mo and 2 Si; H to 1 Mo (×2); H to 1 Si"}, "after": {"eV_against_the_top_on_the_structures_mesh": -0.17, "parting_Si5–H8_Å": 2.74, "bonded": "Si to 2 Mo and 2 Si; H to 1 Mo (×2); H to 1 Si"}}, "at_the_top": {"bonds_to_the_slab_Å": {"Si5–Si(s)": [2.52, 2.7], "Si5–Mo(s)": [2.53, 2.57], "H6–Mo(s)": [1.8], "H7–Mo(s)": [1.82], "H8–Si(s)": [1.72]}, "own_bonds_Å": {"C1–H2": 1.1, "C1–H3": 1.1, "C1–H4": 1.1, "C1–Si5": 1.87, "Si5–H6": 1.74, "Si5–H7": 1.7, "Si5–H8": 1.73}, "bader_charge_e": -0.52, "bader_charges_e": {"C1": -0.72, "H2": 0.06, "H3": 0.04, "H4": 0.04, "Si5": 1.74, "H6": -0.48, "H7": -0.52, "H8": -0.68}, "work_function_eV": {"the_layer_alone": 5.27, "with_it": 4.87}, "wavenumbers_cm-1": "66i 70 120 163 235 246 574 608 692 705 766 780 934 1007 1151 1235 1344 1398 1399 1552 1585 2953 3033 3048", "to_the_nearest_spectators_Å": ["H2–O(l) 2.57", "Si5–C(l) 3.72", "H6–C(l) 4.70"], "structure_Å": "C1 0.00 0.00 3.30; H2 0.84 -0.68 3.50; H3 -0.83 -0.26 3.97; H4 0.31 1.04 3.51; Si5 -0.55 -0.13 1.51; H6 -1.13 1.50 1.35; H7 -0.03 -1.74 1.28; H8 -2.17 -0.70 1.72; Mo(s) -0.04 -1.60 -0.54; Mo(s) -0.86 1.45 -0.44; Si(s) -2.50 -0.74 0.04; Si(s) 1.56 0.63 0.00; O(l) 3.15 -1.53 2.75; C(l) -3.98 1.29 1.55; C(l) -4.81 4.40 1.56"}}, "run_times": ["a search for a fragment's layers with the learned potential PET-MAD (112 atoms): 2,717 s on 16 vCPUs (AMD EPYC).", "anneals by molecular dynamics, and relaxations with a learned potential, and not DFT (80 atoms): 145 s on one shared H100.", "relaxations with a learned potential, and not DFT (80 atoms): 2 s on one shared H100.", "rev-vdW-DF2 relaxation of a slab in our DFT code, 4 runs (80 atoms): 59 to 157 s each on 16 vCPUs (AMD EPYC).", "rev-vdW-DF2 single point on a slab in our DFT code, with a search for lower electronic states, 4 runs (80 to 88 atoms): 67 to 487 s each on 16 vCPUs (AMD EPYC, Intel Xeon).", "a search for a fragment's poses with the learned potential PET-MAD (80 atoms): 609 s on 16 vCPUs (AMD EPYC).", "a search for a step's saddles with the learned potential PET-MAD, 2 runs (80 to 88 atoms): 1,211 to 1,213 s each on 16 vCPUs (AMD EPYC).", "a search for a fragment's poses among spectators with the learned potential PET-MAD (88 atoms): 401 s on 16 vCPUs (AMD EPYC).", "rev-vdW-DF2 search for a saddle and its ends in our DFT code, with the learned potential PET-MAD choosing the steps (88 atoms): 810 s on 16 vCPUs (AMD EPYC).", "r²SCAN+rVV10 single point on a slab in our DFT code, with a search for lower electronic states, 2 runs (80 to 88 atoms): 138 to 801 s each on 16 vCPUs (AMD EPYC, Intel Xeon).", "optB88-vdW single point on a slab in our DFT code, with a search for lower electronic states, 2 runs (80 to 88 atoms): 58 to 171 s each on 16 vCPUs (AMD EPYC, Intel Xeon).", "RPBE single point on a slab in our DFT code, with a search for lower electronic states, 2 runs (80 to 88 atoms): 67 to 156 s each on 16 vCPUs (Intel Xeon).", "rev-vdW-DF2 force constants of an adsorbate by finite differences in our DFT code, 2 runs (88 atoms): 735 to 841 s each on 16 vCPUs (Intel Xeon)."]}